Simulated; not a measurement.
{"formula": "RbCuAsCl6", "space_group": "C2", "property": "relaxed structure and formation energy", "method": {"name": "r²SCAN+U+rVV10 (U = 3 eV on Cu)", "program": "dft", "known_error": "On oxides, oxysalts and halides of mono- and divalent Cu in our tests, each left out of the fit of its elements' energies, it missed measured formation enthalpies by 0.02 eV per atom on average. Its competing phases and elements may have used any of our builds. Put on one zero, their energies agreed within 0.13 meV per atom in nine of ten, but about one magnetic run in fifty ended in another state."}, "notes": ["A learned potential took the relaxation's first steps, and DFT finished it. No distortion of lower symmetry was looked for, except any that an order of spins or orbitals brings, so the crystal may be unstable against one.", "The hull is built from a list of measured and predicted phases of these elements, in the same method. Most of those were relaxed by a learned potential and then loosely by DFT, which in a few left the potential's cell as it was.", "The energies of the metals with a U, and of O₂, F₂ and Cl₂, each have a shift that is fitted to measured formation enthalpies.", "A label such as Cl1 counts that element's sites, in the structure's order.", "The formation energy is relative to bcc Rb, Cu's fitted energy, grey As and Cl₂'s fitted energy.", "Our list of phases has no other structure of this formula, so none was compared.", "In our tests on five chlorides and bromides, the gap in r²SCAN with a U was up to 1.5 eV too narrow.", "r²SCAN+U+rVV10 can choose the wrong magnetic order, or give one to a crystal that really has none."], "caution": "Some of these results are doubtful; see the notes after them.", "values": {"formation_energy_eV_per_atom": -1.057, "energy_above_hull_meV_per_atom": 84, "band_gap_eV": 1.05, "gap_is_direct": false, "least_direct_gap_eV": 1.06, "density_g_per_cm3": 2.84, "volume_Å3_per_atom": 28.4, "magnetic_order": "ferromagnetic", "kind_of_order_is_decided_in_this_method": false, "net_moment_μB_per_formula_unit": 1.0, "dimensions_of_bonding": 3, "is_polar": true, "nearest_neighbours_Å": {"Cu–Cl": 2.24, "As–Cl": 2.32, "Rb–Cl": 3.21}, "neighbours": {"Rb": "6 Cl (2 at 3.21, 2 at 3.23 and 2 at 3.25 Å) [RbCl₆ octahedron, angles 80 to 106°]", "Cu": "6 Cl (2 at 2.24, 2 at 2.44 and 2 at 2.74 Å) [CuCl₆ octahedron, uneven bonds, angles 72 to 113°]", "As": "6 Cl (2 at 2.32, 2 at 2.52 and 2 at 2.73 Å) [AsCl₆ octahedron, uneven bonds, angles 78 to 100°]", "Cl1": "1 As at 2.32 Å, 1 Cu at 2.74 Å (As–Cl–Cu 100°) and 1 Rb at 3.23 Å", "Cl2": "1 Cu at 2.44 Å, 1 As at 2.52 Å (Cu–Cl–As 96°) and 1 Rb at 3.25 Å", "Cl3": "1 Cu at 2.24 Å, 1 As at 2.73 Å (Cu–Cl–As 95°) and 1 Rb at 3.21 Å"}, "lowest_mixture_of_other_formulas": [{"formula": "Rb3As2Cl9", "space_group": "P-3m1", "share_of_atoms": 0.518, "formation_energy_eV_per_atom": -1.483, "structure_is_from": "OQMD"}, {"formula": "CuCl2", "space_group": "C2/m", "share_of_atoms": 0.333, "formation_energy_eV_per_atom": -0.754, "structure_is_from": "the Materials Project"}, {"formula": "AsCl3", "space_group": "P2_12_12_1", "share_of_atoms": 0.148, "formation_energy_eV_per_atom": -0.821, "structure_is_from": "the Materials Project"}], "energy_above_that_mixture_meV_per_atom": 84}, "structure": {"cell": {"a": 6.522, "b": 11.162, "c": 7.022, "beta": 90.52}, "sites": [["Rb", "2a", 0, 0, 0], ["Cu", "2b", 0, 0.3221, 0.5], ["As", "2b", 0, 0.6701, 0.5], ["Cl", "4c", 0.1431, 0.5202, 0.3143], ["Cl", "4c", 0.199, 0.2022, 0.2785], ["Cl", "4c", 0.2324, 0.8275, 0.2974]], "relaxed_in": "r²SCAN+U+rVV10 (U = 3 eV on Cu)", "before_relaxation": {"source": "a calculated one from the Alexandria database", "space_group": "C2", "cell": {"a": 6.654, "b": 12.919, "c": 6.826, "beta": 96.03}, "sites": [["Rb", "2a", 0, 0, 0], ["Cu", "2b", 0, 0.2818, 0.5], ["As", "2b", 0, 0.6742, 0.5], ["Cl", "4c", 0.1216, 0.5513, 0.3012], ["Cl", "4c", 0.1811, 0.2093, 0.2615], ["Cl", "4c", 0.2226, 0.8212, 0.3017]]}}, "notes_on_the_results": {"notes": ["Another state ties with parallel spins, which are shown by convention.", "The lowest orders that were compared lie within 1 meV per magnetic atom of each other, so in this method the crystal would order only below about 10 K, if at all, unless other pairs of spins couple more strongly.", "The crystal's relaxation moved far from the starting structure.", "Through its 6 Cl, Cu shares edges with 3 As. Through its 6 Cl, As shares edges with 3 Cu. That count leaves out Rb.", "The magnetic order is undecided, since the lowest states are too close to rank with confidence.", "Occupations of the d shells' natural orbitals, out of 1 for each spin, with U = 3 eV on Cu: Cu, majority 1.00 × 4, 0.99 and minority 1.00 × 4, 0.42.", "The electrons with a U may settle in several states, and this is the lowest that a search found in this cell.", "The band gap is indirect, from a point near k = (0.5, 0, −0.33) to a point near k = (0.46, 0, 0.38). At their nearest, the two edges' k-points lie 0.26 Å⁻¹ apart. Both edges of the gap belong to the minority spin. The least direct gap within one spin lies at a point near k = (0.45, 0, 0.41). Here k is in the reciprocal axes of the conventional cell."]}, "run_times": {"relaxation_and_ground_state": ["The learned potential PET-MAD, first guess at the structure, which DFT may not use (9 atoms): 15 s on 4 vCPUs (AMD EPYC).", "r²SCAN+U+rVV10 single point, 13 runs: from 8 s (9 atoms, 3×3×3 k-mesh, light settings) to 36 s (18 atoms, 12 k-points, spin-polarised, light settings) on 4 vCPUs (Intel Xeon), summing to 4.3 min.", "r²SCAN+U+rVV10 single point, 11 runs (spin-polarised): from 11 s (18 atoms, 12 k-points, light settings) to 33 s (18 atoms, 96 k-points) on 16 vCPUs (Intel Xeon), summing to 3.3 min.", "r²SCAN+U+rVV10 search for the lowest filling of the orbitals, 2 runs (9 atoms, 12 k-points, spin-polarised, light settings): 37 to 41 s each on 4 vCPUs (Intel Xeon).", "r²SCAN+U+rVV10 relaxation, 2 runs (9 atoms, spin-polarised): 11 s (32 k-points, 2 steps) and 23 s (36 k-points, 11 steps) on 16 vCPUs (Intel Xeon).", "r²SCAN+U+rVV10 single point with band energies, 3 runs (9 atoms, 192 k-points, spin-polarised): from 19 s (bands at 15 k-points) to 33 s (bands at 86 k-points) on 16 vCPUs (Intel Xeon), summing to 73 s.", "Together these used 1.7 vCPU-hours."]}}